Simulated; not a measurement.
{"formula": "Ti5Mn4Au", "space_group": "P4/mmm", "property": "Mössbauer parameters", "of": {"nucleus": "197Au"}, "method": {"name": "r²SCAN", "program": "dft", "known_error": "Those of linear gold(I) were 11 to 38% too small, and those of square-planar gold(III) up to 1.9 mm/s off, most of all where the measured one is near zero. These runs use the DFT code's usual PAW data, as the ground state did."}, "notes": ["The hyperfine field rests on the calculated magnetic order, leaves out its orbital and dipolar parts, which can be as large, and isn't given as a value. It has hardly been tested at this nucleus, and may be several times off.", "Spin–orbit coupling is left out, which can move the gradients at and beside Au. In our tests it moved some heavy elements' by next to nothing, and Bi's in Bi₂Se₃ by over half.", "The gradients are those of the magnetic state, whose order, uneven filling of the orbitals or slight distortion can give a site a gradient or an asymmetry that the structure's symmetry forbids.", "The line was fitted to shifts from −1.47 to +2.45 mm/s, so one outside that range may be further off.", "The remaining notes are on the crystal's structure and ground state.", "r²SCAN can give a metal moments that are too large, or that the real one lacks, and can choose the wrong order."], "caution": "The crystal's structure or ground state is in some doubt; see the notes after the results.", "structure": {"cell": {"a": 3.022, "c": 15.593}, "sites": [["Ti", "1a", 0, 0, 0], ["Ti", "2g", 0, 0, 0.1983], ["Ti", "2g", 0, 0, 0.3803], ["Mn", "2h", 0.5, 0.5, 0.0966], ["Mn", "2h", 0.5, 0.5, 0.2939], ["Au", "1d", 0.5, 0.5, 0.5]], "relaxed_in": "r²SCAN", "starting_structure": "a calculated one from the Alexandria database"}, "values": {"sites": {"Au": {"isomer_shift_mm_per_s": null, "quadrupole_splitting_mm_per_s": -2.02, "Vzz_1e21_V_per_m2": -19.1, "asymmetry": 0, "Vzz_axis": "along c", "contact_hyperfine_field_T": null}}}, "ground_state": {"method": "r²SCAN", "program": "dft", "energy_above_hull_meV_per_atom": null, "magnetic_order": "ferrimagnetic", "kind_of_order_is_decided_in_this_method": false}, "notes_on_the_results": {"notes": ["The parameters are for atoms at rest. Velocities are for the γ ray of 77.3 keV. The splitting has the sign of eQVzz, for the ground level's tabulated quadrupole moment Q of +547 mb (Stone, IAEA, INDC(NDS)-0833, 2021).", "At Au the isomer shift comes out as +5.02 mm/s.", "At Au the calculation gives a contact hyperfine field of +9.6 T, counted as positive along the crystal's net spin moment.", "By Löwdin's projections in the DFT code, Au's d orbitals hold 9.59 electrons, and dxy + dx²−y² − (dxz + dyz)/2 − dz² is +0.02, with z along the axis of Vzz. These counts move charge from anions to cations, so they compare only between sites with like neighbours, and to about 0.03 electron. A positive imbalance makes Vzz more positive, but uneven p orbitals, which aren't counted, often outweigh it.", "The isomer shift is against a source in Pt, from the density at the nucleus by a straight line that is fitted to the measured shifts of 12 sites. It misses those by nearly a fifth of their range, so the shift isn't given as a value.", "The remaining notes are on the crystal's structure and ground state.", "The magnetic order is undecided, since the lowest states are too close to rank with confidence.", "We don't give the energy above the hull, which is in doubt."]}, "run_times": {"this_property": ["r²SCAN single point with electric field gradients (10 atoms, 2,888 k-points, spin-polarised): 2.5 min on 16 vCPUs (Intel Xeon).", "r²SCAN single point with electric field gradients on a coarser k-mesh as a check (10 atoms, 1,350 k-points, spin-polarised): 2.1 min on 4 vCPUs (Intel Xeon).", "r²SCAN single point (10 atoms, 676 k-points, spin-polarised): 43 s on 16 vCPUs (AMD EPYC).", "Together these used 60 vCPU-minutes."]}}